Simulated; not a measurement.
{"formula": "Se2F", "space_group": "P1", "property": "refractive index and optical absorption", "method": {"name": "r²SCAN+rVV10 by independent particles, moved to HSE06's gap, without excitons, local fields, phonons or spin–orbit coupling", "program": "dft", "known_error": "In our tests on 54 crystals with direct gaps over 1.2 eV, it missed the refractive index measured below the gap by 3% on average, while Abbe numbers were about a quarter too high, and absorption near the edge was often only half the measured."}, "notes": ["Local fields would lower the index and the absorption most for light polarised perpendicular to its chains.", "The onsets share the error of HSE06's gap. In our tests on 150 semiconductors to which it gave 1 to 4 eV, HSE06 missed the measured gap by 0.3 eV on average, and was up to about 1 eV too narrow in ionic ones.", "Coordinates of k are in the reciprocal axes of the conventional cell."], "caution": "The crystal's structure or ground state is in some doubt; see the notes after the results.", "values": {"refractive_index_at_long_wavelengths": 2.95, "electronic_permittivity": 8.72, "refractive_index_at_589_nm": 3.22, "refractive_index_at_589_nm_by_polarisation": {"at 40° from a": 3.23, "at 46° from c": 3.14, "at 50° from a": 3.51}, "birefringence_at_long_wavelengths": 0.687, "birefringence_at_589_nm": 0.373, "abbe_number": null, "onset_of_direct_absorption_at_1_per_μm_eV": 1.71, "onset_above_band_gap_eV": 0.58, "onset_of_direct_absorption_at_10_per_μm_eV": 1.82, "direct_absorption_at_589_nm_per_μm": 21, "efficiency_of_an_ideal_solar_cell_0.5_μm_thick_by_direct_absorption_percent": 16.7}, "structure": {"cell": {"a": 3.466, "b": 5.676, "c": 7.127, "alpha": 107.81, "beta": 100.26, "gamma": 106.79}, "sites": [["Se", "1a", 0, 0, 0], ["Se", "1a", 0.311, 0.3367, 0.3917], ["Se", "1a", 0.3323, 0.7014, 0.0279], ["Se", "1a", 0.6788, 0.1078, 0.5139], ["F", "1a", 0.2395, 0.9, 0.5987], ["F", "1a", 0.7956, 0.4401, 0.0642]], "relaxed_in": "r²SCAN+rVV10", "starting_structure": "a calculated one from the Alexandria database"}, "ground_state": {"method": "r²SCAN+rVV10", "program": "dft", "energy_above_hull_meV_per_atom": 129, "magnetic_order": "none"}, "notes_on_the_results": {"notes": ["Every transition is moved up by 0.55 eV, which makes the least direct gap 1.71 eV, as in HSE06. The band gap in HSE06 is 1.13 eV, and without phonons nothing is absorbed between the two.", "The transition across r²SCAN+rVV10's least direct gap, at a point near k = (0.48, 0.12, −0.46), is allowed: its Kane energy 2|p|²/m is 1.01 eV, as a mean over polarisations.", "Some polarisation reaches 1 per μm at 1.71 eV, and at 1.97 eV all of them do, a spread of 0.26 eV. The first polarisation lies at 28° from a and the last at 29° from b, 89° apart.", "Up to 9 eV, the mean ε₂, smoothed by 0.1 eV, has peaks of 5.3 at 2.1 eV, 9.6 at 3.8 eV, 9.5 at 5.0 eV and 8.1 at 6.5 eV.", "Light of 589 nm lies above the direct gap, so the index there is the real part of a complex one, which we haven't tested and which can change fast with the wavelength. The mean index doesn't rise from 656 nm to 486, where it is 3.55 and 3.21, so it has no Abbe number.", "Sunlight (AM1.5G) offers 43.3 mA/cm² above the band gap of 1.13 eV, of which a film 500 nm thick on a mirror, with no reflection at its front, absorbs 22.2 by direct transitions. With only the radiative loss of a perfect absorber with that gap, a film's efficiency would be 16.7%. With so indirect a gap a real film also absorbs with a phonon's help, as silicon does, and could be far more efficient.", "The remaining notes are on the crystal's structure and ground state.", "The crystal's relaxation moved far from the starting structure.", "At its size, the gap in r²SCAN+rVV10 is typically 20 to 40% too narrow, by our tests, and can be under half the real one."]}, "run_times": {"this_property": ["HSE06 single point with band energies (6 atoms, 144 k-points, bands at 8 k-points): 25 s on 16 vCPUs (Intel Xeon).", "r²SCAN+rVV10 single point with independent-particle optics (6 atoms, 300 k-points, 64 bands, k·p interpolation between the k-points): 25 s on 16 vCPUs (Intel Xeon).", "r²SCAN+rVV10 single point with independent-particle optics (6 atoms, 300 k-points, 1 k-point for the optics, 10 empty bands): 20 s on 16 vCPUs (Intel Xeon).", "Together these used 19 vCPU-minutes."]}}